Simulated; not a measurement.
{"formula": "V6AlSn", "space_group": "Pm-3", "property": "magnetic moments under pressure", "method": {"name": "r²SCAN, from cells of slightly less and more volume with the shape and atoms relaxed, at 0 K", "program": "dft", "known_error": "In our tests of r²SCAN on three strongly magnetic metals, the net moment's fall with pressure was within 12% of the measured one in two of them, but three times too small in YFe₂, and in 29 crystals whose d ln m/d ln V was 1 or more, another meta-GGA found no magnetic order in half, and typically differed by a factor of two in the rest."}, "notes": ["r²SCAN can give V, Cr or Mn moments that are too large, or that the real metal lacks, and may then make it far too soft. In one test, on ten metals in which a third or more of the atoms were of those elements and had at least 1 μB, three bulk moduli were 24 to 43% below the measured ones, and the rest within 18%.", "The values leave out spin–orbit coupling.", "The remaining notes are on the crystal's structure and ground state.", "r²SCAN can give a metal moments that are too large, or that the real one lacks, and can choose the wrong order."], "caution": "The crystal's structure or ground state is in some doubt; see the notes after the results.", "values": {"log_moment_slope_with_log_volume": 2.74, "hydrostatic_bulk_modulus_GPa": 121}, "structure": {"cell": {"a": 4.94}, "sites": [["V", "6f", 0.2429, 0, 0.5], ["Al", "1a", 0, 0, 0], ["Sn", "1b", 0.5, 0.5, 0.5]], "relaxed_in": "r²SCAN", "starting_structure": "a calculated one from the Materials Project"}, "ground_state": {"method": "r²SCAN", "program": "dft", "energy_above_hull_meV_per_atom": 59, "magnetic_order": "antiferromagnetic"}, "notes_on_the_results": {"notes": ["With 2% less and more volume (steps of 0.02 in ln V), and the shape and atoms relaxed, in the same magnetic order, the pressure changes by +2.53 and −2.30 GPa, which is a bulk modulus of 121 GPa.", "The integral of the spin density's size, which is 1.25 μB per atom, changes by −5.59% when squeezed and by +5.37% when stretched, so d ln m/d ln V is 2.74.", "The remaining notes are on the crystal's structure and ground state.", "In its magnetic order, a distortion strains the crystal by up to 0.6% and shifts atoms by up to 0.05 Å, which is averaged out in the structure that is given."]}, "run_times": {"this_property": ["r²SCAN relaxation in a fixed cell, 5 runs (8 atoms, 686 k-points, spin-polarised): from 23 s (1 step) to 49 s (5 steps) on 16 vCPUs (AMD EPYC), summing to 2.9 min."]}}